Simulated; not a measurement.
{"material": "amorphous In₅₄Ga₁₉Al₁₄Sn₁₃ oxide", "family": "amorphous oxide semiconductors", "design": {"base": "In", "second": "Al", "second_percent": 14, "third": "Sn", "third_percent": 13, "fourth": "Ga", "fourth_percent": 19}, "nominal_atomic_percent": {"Al": 5.46, "Ga": 7.41, "In": 21.05, "O": 61.01, "Sn": 5.07}, "method": "One cell of this glass, which learned potentials quenched from the melt and DFT then relaxed. One cell's values scatter about the glass's. Springs kept the hot anions from pairing. So fast a quench leaves more disorder than a real glass has, and the composition may really crystallise or unmix. VASP then calculated the cells in r²SCAN+rVV10 at one k-point, without spin. A cell counts as relaxed if no force is over 0.15 eV/Å. A learned potential proposes how the ions follow a strain or a field, and directions in which it slides are pinned. That can leave one cell's modulus a fifth too high. The moduli are Voigt's averages, an upper bound. Neighbours are counted within 1.32 times the cation's usual distance to its three nearest anions, and their means are over the cations. The mean bond length averages each kind of bond's median. The formation energy is from the elements' crystals and molecules, whose runs had their own cutoff and k-meshes, with no correction. The electrons' responses are plain r²SCAN's. ε∞ is from our DFT code, by perturbation theory on a 3×3×3 mesh, with the cells as VASP had relaxed them. The ions' part of κ is VASP's, with Born charges from a finite field at one k-point. The spectrum is VASP's, of independent electrons on a 3×3×3 mesh, with the empty bands raised by HSE06's shift. Tauc's line is fitted where α is 30,000 to 200,000 per cm, and no gap is given where it ends well below the cells' lowest transitions. The index is at 633 nm, from our DFT code's ε∞, with that spectrum's dispersion.", "check_against_measurements": {"summary": "Against measurements on dense films and bulk glasses of oxides and oxynitrides, this method's mean error, and its root-mean-square error in a change, were: density 1% low and 5% (45 cases); Young's modulus 18% low and 21% (29 cases); index 1% high and 3% (34 cases); dielectric constant κ 3% low and 37% (76 cases); Tauc gap 13% low and 23% (31 cases, and 1 with no value). Over amorphous materials of all sorts, they were 1% high and 2% for 50 bond lengths, and 1% high and 13% for 53 coordination numbers. No formation energy or thermal conductivity was compared. Those cases had ε∞ from VASP's finite field at one k-point, so the index and κ with our DFT code's ε∞ haven't been compared with measurements.", "properties": {"density": {"bar": "met", "least_change_taken_as_resolved": "12%"}, "Young's modulus": {"bar": "missed, with an error in a change of 21% (23% among films), against a bar of 11% and 64% for predicting no change", "least_change_taken_as_resolved": "26%"}, "refractive index": {"bar": "missed, with an error in a change of 4.1% among films, against a bar of 3.5% and 19% for predicting no change", "least_change_taken_as_resolved": "7%"}, "dielectric constant κ": {"bar": "missed, with an error in a change of 37% (45% among films), against a bar of 15% and 90% for predicting no change", "least_change_taken_as_resolved": "57%"}, "mean bond length": {"bar": "missed, with an error in a change of 2.7% among films, against a bar of 2% and 22% for predicting no change", "least_change_taken_as_resolved": "4%"}, "mean coordination number": {"bar": "missed, with an error in a change of 13% (15% among films), against a bar of 10% and 69% for predicting no change", "least_change_taken_as_resolved": "17%"}}}, "atoms_in_the_cell": {"Al": 6, "Ga": 7, "In": 21, "O": 61, "Sn": 5}, "density_g_per_cm3": 6.095, "youngs_modulus_gpa": 122.324, "mean_coordination": 5.385, "mean_bond_length_angstrom": 2.056, "formation_energy_ev_per_atom": -2.029, "static_dielectric_constant": 14.007, "refractive_index": 2.045, "bulk_modulus_gpa": 123.111, "shear_modulus_gpa": 45.835, "electronic_dielectric_constant": 4.006, "hse06_gap_between_levels_at_gamma_ev": 2.669, "failures": [], "structure_from_the_learned_potential": {"cubic_cell_side_angstrom": 10.838, "positions_angstrom": {"Al": [[2.223, 6.01, 3.512], [4.956, 9.804, 7.593], [4.425, 4.816, 2.007], [9.82, 8.473, 4.811], [5.591, 10.594, 4.379], [4.583, 3.776, 7.071]], "Ga": [[6.136, 1.727, 6.092], [3.234, 5.337, 9.533], [6.079, 9.487, 10.795], [3.109, 0.924, 6.364], [0.879, 8.013, 9.557], [9.698, 5.51, 8.389], [8.075, 9.705, 2.452]], "In": [[7.475, 5.814, 6.272], [4.532, 1.637, 9.336], [6.771, 3.697, 3.605], [6.233, 6.493, 9.133], [2.356, 2.717, 0.845], [2.543, 9.062, 4.775], [7.592, 0.994, 8.784], [8.289, 3.562, 10.762], [1.133, 6.393, 6.411], [1.559, 3.055, 8.011], [9.585, 3.017, 6.486], [0.308, 10.291, 6.848], [0.239, 5.461, 0.795], [8.849, 8.42, 9.208], [5.524, 7.501, 3.431], [3.443, 10.626, 1.937], [3.611, 2.719, 4.057], [0.33, 9.029, 1.577], [9.701, 5.566, 3.871], [7.539, 6.464, 1.189], [0.006, 1.654, 2.585]], "O": [[5.534, 8.099, 7.924], [5.915, 10.638, 6.296], [5.054, 3.101, 2.384], [10.209, 7.946, 10.761], [1.745, 0.082, 5.53], [0.193, 0.233, 0.815], [8.29, 4.375, 4.839], [3.664, 0.314, 7.978], [3.093, 4.505, 3.235], [10.08, 2.048, 4.689], [4.523, 9.207, 4.002], [5.278, 3.551, 5.364], [7.716, 2.817, 1.829], [9.455, 9.949, 5.724], [6.462, 2.167, 10.268], [9.249, 5.55, 1.904], [2.243, 1.591, 2.673], [4.295, 0.997, 4.958], [4.376, 6.65, 10.149], [9.013, 6.986, 5.239], [0.77, 9.8, 8.779], [2.94, 2.832, 6.374], [7.231, 10.603, 0.921], [5.61, 2.428, 7.7], [4.037, 1.307, 0.47], [9.101, 10.388, 8.89], [8.447, 4.371, 7.555], [2.945, 6.878, 4.943], [1.352, 6.73, 2.071], [7.141, 8.018, 10.403], [0.249, 4.509, 7.276], [9.197, 2.006, 9.758], [4.502, 9.089, 0.817], [7.281, 9.967, 4.123], [0.463, 3.435, 1.518], [2.856, 6.075, 7.616], [0.624, 8.325, 5.55], [8.038, 1.506, 6.71], [5.89, 6.798, 5.316], [1.745, 6.295, 10.234], [10.8, 7.116, 8.152], [1.913, 8.864, 0.056], [3.576, 8.929, 6.647], [6.967, 5.157, 10.563], [7.078, 8.12, 2.242], [5.279, 0.402, 2.676], [3.896, 6.639, 2.311], [3.548, 3.693, 8.698], [9.861, 4.852, 10.081], [0.786, 5.479, 4.507], [9.7, 8.628, 3.033], [5.883, 10.485, 9.165], [8.165, 6.789, 8.149], [0.102, 1.506, 7.614], [9.218, 0.381, 2.856], [1.522, 2.04, 9.842], [3.471, 4.448, 0.504], [5.45, 5.348, 7.451], [2.004, 9.423, 2.771], [6.887, 1.684, 4.374], [6.097, 5.477, 2.566]], "Sn": [[10.767, 0.701, 9.699], [3.163, 7.507, 0.693], [6.157, 1.585, 1.363], [4.35, 7.054, 6.613], [8.578, 0.636, 4.76]]}}, "structure_relaxed_by_dft": {"cubic_cell_side_angstrom": 10.805, "positions_angstrom": {"Al": [[2.237, 5.996, 3.492], [4.939, 9.784, 7.586], [4.427, 4.799, 1.992], [9.784, 8.415, 4.796], [5.576, 10.551, 4.372], [4.579, 3.766, 7.048]], "Ga": [[6.12, 1.728, 6.063], [3.226, 5.331, 9.49], [6.073, 9.454, 10.77], [3.09, 0.916, 6.339], [0.886, 8.001, 9.532], [9.653, 5.487, 8.352], [8.042, 9.666, 2.443]], "In": [[7.441, 5.769, 6.249], [4.504, 1.653, 9.323], [6.767, 3.681, 3.584], [6.22, 6.478, 9.109], [2.341, 2.731, 0.851], [2.532, 9.036, 4.758], [7.559, 0.997, 8.755], [8.262, 3.554, 10.736], [1.12, 6.377, 6.397], [1.555, 3.05, 7.97], [9.549, 3.0, 6.465], [0.305, 10.248, 6.828], [0.22, 5.482, 0.789], [8.85, 8.386, 9.144], [5.501, 7.474, 3.418], [3.418, 10.606, 1.922], [3.587, 2.704, 4.042], [0.312, 9.019, 1.581], [9.701, 5.495, 3.86], [7.532, 6.456, 1.177], [10.795, 1.669, 2.576]], "O": [[5.523, 8.085, 7.898], [5.892, 10.604, 6.282], [5.043, 3.085, 2.376], [10.175, 7.906, 10.747], [1.722, 0.086, 5.492], [0.182, 0.251, 0.81], [8.282, 4.328, 4.837], [3.642, 0.327, 7.964], [3.091, 4.483, 3.211], [10.06, 2.034, 4.671], [4.508, 9.168, 4.014], [5.29, 3.547, 5.35], [7.726, 2.787, 1.836], [9.421, 9.89, 5.711], [6.432, 2.175, 10.248], [9.206, 5.511, 1.904], [2.222, 1.587, 2.671], [4.291, 0.995, 4.939], [4.361, 6.662, 10.108], [9.018, 6.911, 5.242], [0.783, 9.783, 8.759], [2.94, 2.839, 6.335], [7.228, 10.588, 0.912], [5.598, 2.42, 7.686], [4.01, 1.308, 0.476], [9.068, 10.36, 8.857], [8.391, 4.321, 7.549], [2.96, 6.851, 4.928], [1.343, 6.725, 2.074], [7.15, 7.998, 10.355], [0.239, 4.51, 7.253], [9.164, 2.008, 9.721], [4.491, 9.062, 0.826], [7.254, 9.91, 4.125], [0.453, 3.459, 1.531], [2.841, 6.068, 7.602], [0.628, 8.291, 5.525], [8.016, 1.489, 6.681], [5.881, 6.779, 5.3], [1.732, 6.286, 10.195], [10.748, 7.122, 8.123], [1.913, 8.866, 0.068], [3.545, 8.914, 6.647], [6.923, 5.133, 10.541], [7.011, 8.114, 2.194], [5.262, 0.376, 2.665], [3.872, 6.61, 2.31], [3.538, 3.676, 8.663], [9.816, 4.853, 10.054], [0.813, 5.447, 4.497], [9.649, 8.559, 3.019], [5.857, 10.458, 9.144], [8.131, 6.761, 8.099], [0.107, 1.506, 7.576], [9.216, 0.347, 2.852], [1.507, 2.065, 9.816], [3.482, 4.442, 0.485], [5.424, 5.335, 7.435], [1.997, 9.387, 2.76], [6.869, 1.658, 4.335], [6.086, 5.461, 2.557]], "Sn": [[10.732, 0.715, 9.665], [3.15, 7.494, 0.699], [6.144, 1.577, 1.369], [4.338, 7.044, 6.591], [8.557, 0.616, 4.751]]}}, "run_times": ["r²SCAN response to a field in our DFT code, 4 runs (100 atoms): 25 to 34 s each on one H100."]}